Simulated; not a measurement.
{"material": "amorphous Zr₈₁Ta₁₉ oxide", "family": "amorphous high-κ oxides", "design": {"base": "Zr", "second": "Ta", "second_percent": 19, "third": null, "third_percent": 0, "fourth": null, "fourth_percent": 0, "nitrogen": 0}, "nominal_atomic_percent": {"O": 67.69, "Ta": 6.14, "Zr": 26.17}, "method": "One cell of this glass, which learned potentials quenched from the melt and DFT then relaxed. One cell's values scatter about the glass's. Springs kept the hot anions from pairing. So fast a quench leaves more disorder than a real glass has, and the composition may really crystallise or unmix. VASP then calculated the cells in r²SCAN+rVV10 at one k-point, without spin. A cell counts as relaxed if no force is over 0.15 eV/Å. A learned potential proposes how the ions follow a strain or a field, and directions in which it slides are pinned. That can leave one cell's modulus a fifth too high. The moduli are Voigt's averages, an upper bound. Neighbours are counted within 1.32 times the cation's usual distance to its three nearest anions, and their means are over the cations. The mean bond length averages each kind of bond's median. The formation energy is from the elements' crystals and molecules, whose runs had their own cutoff and k-meshes, with no correction. The electrons' responses are plain r²SCAN's. The spectrum is of independent electrons on a finer mesh, with the empty bands raised by HSE06's shift. Tauc's line is fitted where α is 30,000 to 200,000 per cm, and no gap is given where it ends well below the cells' lowest transitions. The index is at 633 nm, from ε∞ in a finite field, with that spectrum's dispersion.", "check_against_measurements": {"summary": "Against measurements on dense films and bulk glasses of oxides and oxynitrides, this method's mean error, and its root-mean-square error in a change, were: density 1% low and 5% (45 cases); Young's modulus 18% low and 21% (29 cases); index 1% high and 3% (34 cases); dielectric constant κ 3% low and 37% (76 cases); Tauc gap 13% low and 23% (31 cases, and 1 with no value). Over amorphous materials of all sorts, they were 1% high and 2% for 50 bond lengths, and 1% high and 13% for 53 coordination numbers. No formation energy or thermal conductivity was compared.", "properties": {"density": {"bar": "met", "least_change_taken_as_resolved": "12%"}, "Young's modulus": {"bar": "missed, with an error in a change of 21% (23% among films), against a bar of 11% and 64% for predicting no change", "least_change_taken_as_resolved": "26%"}, "refractive index": {"bar": "missed, with an error in a change of 4.1% among films, against a bar of 3.5% and 19% for predicting no change", "least_change_taken_as_resolved": "7%"}, "dielectric constant κ": {"bar": "missed, with an error in a change of 37% (45% among films), against a bar of 15% and 90% for predicting no change", "least_change_taken_as_resolved": "57%"}, "Tauc gap": {"bar": "missed, with an error in a change of 23%, against a bar of 9% and 39% for predicting no change", "least_change_taken_as_resolved": "26%"}, "mean bond length": {"bar": "missed, with an error in a change of 2.7% among films, against a bar of 2% and 22% for predicting no change", "least_change_taken_as_resolved": "4%"}, "mean coordination number": {"bar": "missed, with an error in a change of 13% (15% among films), against a bar of 10% and 69% for predicting no change", "least_change_taken_as_resolved": "17%"}}}, "known_limit": "In the comparison with measurements, five of nine films with much La or Zr had a calculated κ of 1.6 to 1.8 times the measured one, though two of LaLuO₃ had a third too little. So a rise in κ that comes from adding either may not be real.", "atoms_in_the_cell": {"O": 67, "Ta": 6, "Zr": 26}, "density_g_per_cm3": 6.119, "youngs_modulus_gpa": 147.863, "mean_coordination": 6.531, "mean_bond_length_angstrom": 2.117, "formation_energy_ev_per_atom": -3.556, "static_dielectric_constant": 24.308, "refractive_index": 2.198, "tauc_gap_ev": 4.972, "bulk_modulus_gpa": 140.01, "shear_modulus_gpa": 55.84, "electronic_dielectric_constant": 4.654, "hse06_gap_between_levels_at_gamma_ev": 4.904, "failures": [], "structure_from_the_learned_potential": {"cubic_cell_side_angstrom": 10.727, "positions_angstrom": {"O": [[10.314, 7.901, 6.253], [2.081, 4.499, 10.524], [7.8, 3.494, 7.516], [10.615, 5.287, 5.697], [4.945, 6.88, 5.915], [8.033, 9.51, 6.931], [9.113, 0.979, 4.947], [5.502, 9.125, 5.025], [6.906, 10.307, 1.248], [8.007, 8.766, 4.507], [10.129, 0.239, 2.067], [0.384, 7.153, 8.931], [6.809, 3.268, 2.642], [5.054, 10.519, 9.636], [4.456, 1.289, 0.811], [1.63, 1.478, 10.564], [8.138, 9.191, 9.576], [2.398, 8.478, 3.667], [1.514, 4.162, 8.212], [9.435, 5.911, 0.422], [8.496, 3.781, 4.866], [4.908, 9.408, 2.675], [1.764, 1.074, 2.583], [6.839, 5.533, 1.448], [2.846, 6.099, 4.744], [0.705, 2.714, 5.055], [5.218, 5.762, 9.399], [10.651, 9.513, 9.758], [10.616, 10.132, 7.21], [8.248, 6.94, 7.618], [10.517, 8.36, 3.77], [0.327, 8.808, 1.292], [6.932, 0.331, 3.656], [10.241, 2.304, 7.706], [3.21, 5.794, 7.491], [4.526, 1.64, 3.582], [2.434, 8.27, 6.37], [3.126, 7.216, 9.74], [8.458, 8.438, 1.875], [2.638, 9.633, 8.596], [4.285, 2.535, 8.941], [5.508, 8.296, 0.261], [10.094, 3.464, 10.664], [7.523, 6.101, 5.381], [0.806, 3.676, 2.21], [9.232, 2.739, 2.602], [7.455, 1.328, 8.65], [5.219, 4.713, 4.348], [5.68, 8.446, 7.834], [9.362, 1.177, 10.453], [2.948, 3.393, 5.872], [5.458, 0.517, 7.077], [2.967, 9.75, 0.592], [0.759, 5.956, 3.259], [3.187, 0.484, 5.37], [1.129, 6.588, 0.771], [2.113, 1.357, 7.692], [8.978, 5.457, 2.93], [3.826, 6.57, 2.115], [6.47, 2.154, 5.436], [5.181, 4.243, 7.213], [9.581, 4.656, 8.585], [6.211, 7.292, 3.246], [0.797, 10.419, 4.834], [4.31, 4.387, 0.7], [3.227, 3.611, 2.906], [7.504, 3.44, 10.288]], "Ta": [[8.873, 2.699, 9.134], [4.951, 10.01, 0.823], [1.158, 2.836, 7.013], [6.962, 9.144, 2.936], [7.917, 2.051, 4.091], [4.065, 4.989, 5.843]], "Zr": [[10.163, 7.038, 2.013], [1.615, 8.434, 10.343], [0.309, 5.328, 9.833], [2.568, 2.074, 4.117], [3.174, 0.865, 9.583], [4.188, 7.62, 3.964], [6.063, 2.456, 7.507], [1.146, 9.878, 2.873], [3.782, 7.697, 7.902], [6.697, 10.121, 8.499], [5.25, 0.393, 5.046], [2.39, 5.096, 1.721], [9.667, 8.495, 8.215], [9.224, 9.976, 0.466], [3.707, 4.506, 9.148], [6.96, 5.342, 3.608], [8.432, 4.221, 1.118], [8.797, 5.159, 6.757], [4.889, 2.844, 1.962], [10.407, 4.184, 3.892], [1.017, 7.155, 5.024], [0.215, 1.925, 1.187], [5.265, 6.358, 0.556], [6.87, 7.85, 6.182], [9.647, 9.733, 5.356], [1.84, 10.207, 6.689]]}}, "structure_relaxed_by_dft": {"cubic_cell_side_angstrom": 10.712, "positions_angstrom": {"O": [[10.283, 7.85, 6.247], [2.063, 4.481, 10.533], [7.762, 3.506, 7.521], [10.644, 5.237, 5.723], [4.94, 6.869, 5.936], [8.035, 9.499, 6.936], [9.116, 0.958, 4.961], [5.511, 9.115, 5.006], [6.888, 10.309, 1.242], [8.004, 8.739, 4.516], [10.118, 0.235, 2.073], [0.391, 7.14, 8.919], [6.828, 3.284, 2.654], [5.029, 10.517, 9.625], [4.438, 1.298, 0.805], [1.615, 1.46, 10.542], [8.118, 9.167, 9.57], [2.403, 8.463, 3.635], [1.491, 4.151, 8.212], [9.404, 5.907, 0.425], [8.524, 3.755, 4.902], [4.908, 9.402, 2.678], [1.765, 1.074, 2.588], [6.808, 5.53, 1.431], [2.847, 6.079, 4.719], [0.705, 2.677, 5.022], [5.187, 5.82, 9.312], [10.626, 9.504, 9.744], [10.63, 10.084, 7.198], [8.224, 6.924, 7.627], [10.503, 8.336, 3.766], [0.306, 8.79, 1.285], [6.947, 0.335, 3.65], [10.198, 2.304, 7.676], [3.165, 5.782, 7.46], [4.56, 1.67, 3.553], [2.46, 8.25, 6.337], [3.109, 7.161, 9.757], [8.441, 8.428, 1.882], [2.643, 9.59, 8.583], [4.261, 2.535, 8.937], [5.496, 8.316, 0.233], [10.077, 3.46, 10.665], [7.53, 6.09, 5.369], [0.828, 3.663, 2.228], [9.237, 2.726, 2.616], [7.437, 1.322, 8.638], [5.209, 4.732, 4.334], [5.671, 8.447, 7.82], [9.34, 1.179, 10.439], [2.918, 3.403, 5.847], [5.433, 0.509, 7.067], [2.95, 9.721, 0.618], [0.759, 5.944, 3.266], [3.194, 0.5, 5.324], [1.109, 6.577, 0.783], [2.094, 1.35, 7.661], [8.964, 5.437, 2.937], [3.839, 6.568, 2.106], [6.473, 2.152, 5.435], [5.144, 4.222, 7.209], [9.55, 4.638, 8.598], [6.206, 7.292, 3.237], [0.818, 10.366, 4.831], [4.321, 4.407, 0.64], [3.261, 3.624, 2.871], [7.477, 3.437, 10.278]], "Ta": [[8.854, 2.691, 9.129], [4.93, 10.028, 0.831], [1.135, 2.839, 6.983], [6.953, 9.141, 2.951], [7.933, 2.054, 4.102], [4.052, 4.989, 5.84]], "Zr": [[10.134, 7.031, 2.026], [1.602, 8.417, 10.331], [0.305, 5.316, 9.824], [2.589, 2.099, 4.09], [3.159, 0.862, 9.54], [4.182, 7.617, 3.962], [6.043, 2.446, 7.507], [1.15, 9.858, 2.851], [3.794, 7.663, 7.913], [6.68, 10.101, 8.497], [5.245, 0.405, 5.029], [2.383, 5.112, 1.733], [9.644, 8.477, 8.212], [9.198, 9.961, 0.467], [3.681, 4.509, 9.136], [6.943, 5.354, 3.592], [8.413, 4.221, 1.122], [8.787, 5.142, 6.759], [4.913, 2.872, 1.924], [10.408, 4.169, 3.897], [1.021, 7.132, 5.031], [0.223, 1.921, 1.198], [5.254, 6.382, 0.506], [6.87, 7.832, 6.187], [9.64, 9.71, 5.354], [1.86, 10.186, 6.657]]}}, "run_times": ["melt and quench on the learned potential PET-MAD-S 1.6 (with VASP's single points, to correct its pressure), 6 runs (99 atoms): 3,419 to 7,706 s each on 4 vCPUs (AMD EPYC, Intel Xeon).", "r²SCAN+rVV10 relaxation in VASP, 6 runs (99 atoms): 344 to 1,109 s each on 16 vCPUs (AMD EPYC, Intel Xeon).", "r²SCAN response to a field in VASP, 4 runs (99 atoms): 1,008 to 2,442 s each on 16 vCPUs (AMD EPYC, Intel Xeon).", "r²SCAN+rVV10 force constants in VASP, 4 runs (99 atoms): 473 to 808 s each on 16 vCPUs (AMD EPYC, Intel Xeon).", "r²SCAN+rVV10 elastic constants in VASP, 6 runs (99 atoms): 885 to 1,201 s each on 16 vCPUs (AMD EPYC, Intel Xeon).", "HSE06 levels in VASP, 4 runs (99 atoms): 168 to 422 s each on 16 vCPUs (AMD EPYC, Intel Xeon).", "r²SCAN optical spectrum in VASP, 4 runs (99 atoms): 597 to 1,136 s each on 16 vCPUs (AMD EPYC, Intel Xeon)."]}